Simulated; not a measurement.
{"material": "amorphous SiO₂", "defect": "P in place of O", "method": "These results are calculated by density functional theory, in the hybrid HSE06 unless a key names another functional. The film is modelled by 6 periodic cells, with no surface, which were chosen from 12 for a low energy, a wide gap and few dangling bonds. First the learned potential PET-MAD-S 1.6 quenched them from the melt at about 80 K/ps, with springs to keep hot anions from pairing. r²SCAN then aged each by keeping whichever of over 100 local disturbances lowered it, and r²SCAN+rVV10 relaxed it to zero stress. Plain r²SCAN then relaxed its atoms once more. Each site is a random O atom of a cell. The film only relaxes about the defect, and isn't melted or annealed with it, so an impurity that was there during growth may be bonded otherwise. Our plane-wave PAW DFT code relaxed each charge at fixed volume and spin, first in r²SCAN (500 eV) from distorted starts and from the neighbouring charges' structures, and then in HSE06 (450 eV) from the best of those, at the k-point (¼, ¼, ¼), with Γ too for the band edges. Spin–orbit coupling and zero-point motion are left out. Charged cells have Kumagai and Oba's correction, and vertical levels that of Gake et al., both in our own code, with the film's dielectric constants from perturbation theory in r²SCAN, at Γ in one to three of its cells.", "known_error": "In our tests, mostly on vacancies, H and main-group guests in oxides and nitrides, a site's thermodynamic level in HSE06 moved by 0.05 eV in VASP at the same structures (root mean square), by 0.2 in a cell four times as large, and by 0.2 with 60% more starts, which moved a mean of six sites by 0.1. Most hardly moved, and a few by 1 eV or more. Those starts moved HSE06's vertical levels by 0.4 eV, and formation energies in both HSE06 and r²SCAN by 0.2, apart from two sites in Si₃N₄. Where we compared them, HSE06's gaps of such cells lay from about 1.5 eV under measured ones (SiO₂ and AlN) to about 1 over (Nb₂O₅), so whether a level near an edge is in a real film's gap isn't settled.", "check_against_measurements": "In HSE06, eleven vertical levels in amorphous oxides were 0.9 eV from measured absorption, photoemission and detrapping energies (root mean square), which misses our bar of 0.6, though an absorption also has the attraction that these leave out. The error in a change was 1.2 eV, against 2.1 for predicting none. HSE06's thermodynamic levels in two silicate glasses failed against redox potentials in melts: under 80% of pairs were in order, and changes were worse than predicting none. A melt compensates each charge and these cells don't, and the errors follow the defect's charge, by about 1 eV for each unit.", "warnings": ["Some of these results are doubtful; see the notes after them."], "definitions": "A level is the Fermi level at which two relaxed charges are equal in energy, whatever barrier lies between them. A vertical level keeps the atoms of its first charge, and has no attraction between electron and hole. Each method's edges are its own highest filled and lowest empty levels of the same cell with nothing added. They can be tail states, and they and the film's own traps can lie on the miscoordinated atoms that a fast quench leaves. U is the level at which a charge gains an electron less that at which it loses one. It is given only at sites where every carrier is on or beside the defect, so its mean needn't be the difference of the mean levels. A carrier counts as spread if under about half of it lies in a sphere of 15 atoms' volume. So small a cell can't hold a shallow, hydrogen-like state. A state with no unpaired electron is spin-restricted. Each method has its own state of each charge, which is the lowest that it found, except that one with a spread carrier has to be 0.7 eV lower to count, and one with a carrier trapped elsewhere 0.5 eV. Charges that weren't tried can be lower, as the film itself can trap further carriers. A bond is any contact within 0.45 Å of the covalent radii's sum that no third atom bridges at over 80°. Formation energies have the Fermi level at the method's own valence edge, and exchange atoms with black P and O₂ molecules. They leave out what the glass itself gained, where undoing the defect shows a gain. An atom's spin or share is that in its Voronoi cell.", "charges_tried": ["+1", "0", "−1"], "site": "2 of 6", "place_angstrom": [11.18, 3.27, 10.03], "bonds_of_the_O_that_was_there_in_r2scan": "Si at 1.61, Si at 1.62 Å", "the_host_cells_atoms_by_number_of_bonds_in_r2scan": {"O": {"2": 72}, "Si": {"4": 36}}, "structure_before_relaxing_made_from_the_r2scan_host": {"lattice_angstrom": [[11.727, 0.015, -0.007], [0.015, 11.403, 0.171], [-0.007, 0.171, 11.573]], "positions_angstrom": {"O1": [3.82, 2.45, 1.67], "O2": [4.86, 1.62, 11.24], "O3": [5.85, 9.45, 1.54], "O4": [7.17, 10.68, 3.38], "O5": [0.85, 3.22, 7.81], "O6": [8.36, 8.76, 2.03], "O7": [6.43, 3.31, 5.99], "O8": [9.11, 4.17, 11.43], "O9": [3.22, 9.47, 1.35], "O10": [8.32, 3.77, 4.19], "O11": [1.16, 5.36, 11.24], "O12": [7.91, 1.78, 7.53], "O13": [8.79, 6.46, 0.84], "O14": [11.63, 5.28, 2.88], "O15": [5.78, 6.83, 11.23], "O16": [3.09, 5.37, 9.44], "O17": [7.32, 2.04, 10.7], "O18": [3.64, 5.29, 0.4], "O19": [8.17, 5.28, 6.36], "O20": [9.35, 11.15, 6.89], "O21": [2.46, 0.52, 0.26], "O22": [4.16, 6.84, 4.23], "O23": [1.59, 3.27, 2.78], "O24": [9.71, 1.6, 11.51], "O25": [4.35, 0.02, 2.32], "O26": [10.11, 4.2, 7.78], "O27": [1.82, 3.36, 5.32], "O28": [9.74, 2.1, 5.67], "O29": [3.39, 2.97, 7.4], "O30": [10.5, 1.63, 8.13], "O31": [2.71, 7.66, 7.98], "O32": [7.91, 6.12, 9.99], "O33": [2.26, 5.29, 6.94], "O34": [10.15, 9.5, 11.03], "O35": [11.37, 3.28, 1.02], "O36": [10.45, 6.17, 10.46], "O37": [9.48, 6.71, 3.33], "O38": [6.07, 1.78, 3.05], "O39": [0.41, 8.67, 6.94], "O40": [2.91, 10.07, 10.35], "O41": [8.49, 11.21, 10.05], "O42": [2.39, 10.21, 7.74], "O43": [5.48, 5.63, 2.1], "O44": [10.49, 5.0, 5.21], "O45": [3.56, 0.79, 8.89], "O46": [9.61, 8.83, 5.98], "O47": [8.69, 1.38, 3.32], "O48": [3.83, 4.37, 3.79], "O49": [10.86, 8.05, 1.54], "O50": [5.88, 4.16, 11.47], "O51": [2.65, 8.63, 5.55], "O52": [0.72, 6.24, 8.84], "O53": [0.58, 7.9, 10.9], "O54": [0.8, 9.96, 0.5], "O55": [4.88, 9.89, 8.46], "O56": [7.2, 9.56, 7.13], "O57": [11.51, 7.32, 4.8], "O58": [6.25, 5.4, 4.52], "O59": [7.83, 11.16, 0.94], "O60": [7.63, 8.71, 10.56], "O61": [7.03, 0.81, 5.27], "O62": [10.34, 6.71, 7.13], "O63": [10.8, 2.86, 3.47], "O64": [5.33, 1.24, 7.14], "O65": [3.54, 1.84, 4.09], "O66": [5.32, 2.93, 9.14], "O67": [4.46, 9.29, 3.81], "O68": [5.12, 8.33, 6.26], "O69": [9.31, 9.15, 8.58], "O70": [6.15, 7.63, 8.66], "O71": [2.7, 3.19, 10.94], "Si72": [8.33, 0.85, 11.11], "Si73": [0.28, 6.41, 10.38], "Si74": [0.06, 3.68, 2.53], "Si75": [5.88, 2.74, 10.65], "Si76": [4.47, 9.85, 2.3], "Si77": [10.8, 6.07, 4.03], "Si78": [5.82, 8.86, 7.63], "Si79": [11.47, 8.79, 0.22], "Si80": [9.37, 1.3, 7.03], "Si81": [6.67, 1.8, 6.49], "Si82": [3.46, 10.57, 8.91], "Si83": [10.33, 3.1, 11.4], "Si84": [8.88, 9.63, 10.06], "Si85": [6.84, 7.34, 10.1], "Si86": [11.11, 3.1, 8.43], "Si87": [3.4, 1.83, 0.23], "Si88": [8.82, 9.66, 7.13], "Si89": [2.02, 8.8, 7.04], "Si90": [7.33, 9.98, 1.93], "Si91": [4.92, 5.55, 3.63], "Si92": [2.36, 10.31, 0.25], "Si93": [4.12, 8.26, 4.99], "Si94": [10.93, 7.91, 6.2], "Si95": [4.49, 1.52, 2.82], "Si96": [7.23, 0.81, 3.68], "Si97": [7.3, 4.45, 5.26], "Si98": [9.41, 2.56, 4.17], "Si99": [9.04, 5.75, 11.09], "Si100": [2.69, 3.24, 3.97], "Si101": [2.24, 6.15, 8.3], "Si102": [2.64, 4.81, 10.9], "Si103": [4.38, 2.0, 8.19], "Si104": [9.36, 7.51, 1.93], "Si105": [5.25, 5.38, 0.51], "Si106": [9.77, 5.28, 6.65], "Si107": [2.07, 3.68, 6.87], "P108": [11.18, 3.27, 10.03]}}, "gap_in_hse06_ev": 7.51, "gap_in_r2scan_ev": 6.36, "levels": [{"charges": "+1/0", "above_valence_edge_in_hse06_ev": 3.03, "below_conduction_edge_in_hse06_ev": 4.48, "above_valence_edge_in_r2scan_ev": 2.05}, {"charges": "0/−1", "above_valence_edge_in_hse06_ev": 4.94, "below_conduction_edge_in_hse06_ev": 2.57, "above_valence_edge_in_r2scan_ev": 4.08}], "vertical_levels": [{"from_charge": "+1", "to_charge": "0", "above_valence_edge_in_hse06_ev": 5.98, "below_conduction_edge_in_hse06_ev": 1.53}, {"from_charge": "0", "to_charge": "+1", "above_valence_edge_in_hse06_ev": 1.14, "below_conduction_edge_in_hse06_ev": 6.37}, {"from_charge": "0", "to_charge": "−1", "above_valence_edge_in_hse06_ev": 6.12, "below_conduction_edge_in_hse06_ev": 1.39}, {"from_charge": "−1", "to_charge": "0", "above_valence_edge_in_hse06_ev": 3.78, "below_conduction_edge_in_hse06_ev": 3.73}], "u_by_charge_in_hse06_ev": {"0": 1.91}, "states_in_hse06": [{"charge": "+1", "unpaired_electrons": 0, "carriers": "on or beside the defect", "lowest_of_the_charges_tried_at_fermi_levels": "below 3.03 eV", "formation_energy_in_r2scan_ev": 4.66, "correction_included_in_hse06_ev": 0.49, "bonds_of_the_added_P": "O at 1.88, Si at 2.23, Si at 2.23 Å", "new_bonds_between_anions": ["O11–P108 at 1.88 Å"], "other_minima": [{"uncorrected_energy_over_this_in_hse06_ev": 1.01, "unpaired_electrons": 2}], "unpaired_electrons_tried_in_either_method": [0, 2], "starts": {"HSE06": 2, "r²SCAN": 16}, "largest_force_ev_per_angstrom": 0.012, "relaxed_positions_of_atoms_that_moved_over_0.15_angstrom": {"O2": [4.99, 1.51, 11.23], "O3": [5.95, 9.31, 1.71], "O4": [7.28, 10.7, 3.5], "O5": [0.44, 3.31, 7.31], "O6": [8.51, 8.85, 2.08], "O7": [6.42, 3.46, 5.91], "O8": [8.93, 4.19, 11.6], "O9": [3.32, 9.36, 1.33], "O10": [8.4, 3.9, 4.2], "O11": [0.97, 4.72, 10.84], "O12": [7.55, 1.84, 7.65], "O14": [11.8, 5.31, 3.21], "O15": [5.65, 6.82, 11.11], "O18": [3.5, 5.22, 0.28], "O19": [8.06, 5.49, 6.31], "O20": [9.23, 11.34, 7.16], "O21": [2.54, 0.37, 0.19], "O24": [9.62, 1.64, 11.8], "O25": [4.46, -0.04, 2.23], "O26": [9.91, 4.53, 7.95], "O27": [2.03, 3.26, 5.3], "O28": [9.49, 2.32, 5.96], "O29": [2.97, 2.95, 7.79], "O30": [10.13, 1.97, 8.43], "O34": [10.29, 9.13, 10.91], "O35": [11.05, 3.48, 1.47], "O36": [10.38, 5.97, 10.46], "O40": [3.07, 9.92, 10.31], "O41": [8.7, 11.15, 10.29], "O43": [5.35, 5.68, 1.97], "O44": [10.46, 5.17, 5.39], "O46": [9.69, 9.17, 5.98], "O47": [8.76, 1.45, 3.53], "O53": [0.68, 7.45, 11.15], "O54": [0.92, 9.73, 0.34], "O57": [11.49, 7.48, 4.88], "O58": [6.29, 5.49, 4.33], "O59": [7.69, 11.21, 1.04], "O61": [6.91, 0.91, 5.31], "O62": [10.17, 6.99, 7.16], "O63": [10.93, 2.87, 3.92], "O64": [5.0, 1.54, 6.92], "O65": [3.65, 1.78, 4.02], "O71": [2.9, 3.02, 10.82], "Si73": [0.19, 6.19, 10.31], "Si74": [0.07, 3.71, 2.89], "Si77": [10.84, 6.18, 4.18], "Si79": [11.58, 8.56, 0.23], "Si80": [9.08, 1.49, 7.28], "Si81": [6.46, 1.95, 6.45], "Si83": [10.16, 3.16, 11.81], "Si86": [10.95, 3.36, 8.34], "Si87": [3.51, 1.65, 0.18], "Si88": [8.79, 9.81, 7.16], "Si92": [2.48, 10.15, 0.19], "Si94": [10.89, 8.13, 6.25], "Si97": [7.3, 4.6, 5.18], "Si98": [9.42, 2.65, 4.39], "Si100": [2.81, 3.16, 3.91], "Si102": [2.7, 4.6, 10.73], "Si103": [4.21, 2.04, 8.22], "Si105": [5.13, 5.37, 0.4], "Si106": [9.62, 5.55, 6.73], "Si107": [1.92, 3.67, 6.82], "P108": [11.86, 3.13, 10.36]}}, {"charge": "0", "unpaired_electrons": 1, "carriers": "on or beside the defect", "lowest_of_the_charges_tried_at_fermi_levels": "above 3.03 eV and below 4.94 eV", "formation_energy_in_r2scan_ev": 6.7, "bonds_of_the_added_P": "Si at 2.18, Si at 2.19 Å", "atoms_with_most_spin": [{"atom": "P108", "spin": 0.79}], "unpaired_electrons_tried_in_either_method": [1], "starts": {"HSE06": 1, "r²SCAN": 13}, "largest_force_ev_per_angstrom": 0.029, "relaxed_positions_of_atoms_that_moved_over_0.15_angstrom": {"O3": [5.82, 9.28, 1.71], "O5": [0.4, 3.19, 7.23], "O7": [6.41, 3.4, 5.85], "O10": [8.33, 3.93, 4.1], "O12": [7.49, 1.68, 7.54], "O14": [11.71, 5.27, 3.12], "O20": [9.14, 11.26, 6.77], "O22": [4.13, 6.9, 4.09], "O24": [9.49, 1.58, 11.87], "O26": [9.94, 4.35, 7.96], "O27": [2.08, 3.34, 5.31], "O28": [9.35, 2.34, 5.84], "O29": [2.92, 2.92, 7.81], "O30": [10.08, 1.73, 8.19], "O34": [10.22, 9.39, 10.94], "O35": [11.09, 3.36, 1.37], "O36": [10.5, 6.09, 10.58], "O38": [6.16, 1.78, 2.87], "O44": [10.42, 5.09, 5.36], "O48": [3.89, 4.41, 3.65], "O59": [7.57, 11.1, 0.9], "O61": [6.77, 0.85, 5.19], "O62": [10.22, 6.84, 7.21], "O63": [10.87, 2.86, 3.83], "O64": [4.92, 1.53, 6.88], "O65": [3.69, 1.85, 4.03], "O67": [4.32, 9.4, 3.89], "O69": [9.29, 9.31, 8.52], "O71": [2.85, 3.21, 10.91], "Si74": [0.05, 3.67, 2.79], "Si80": [9.0, 1.37, 7.07], "Si81": [6.39, 1.88, 6.37], "Si83": [10.22, 3.03, 11.67], "Si86": [10.93, 3.11, 8.3], "Si98": [9.35, 2.68, 4.28], "Si103": [4.18, 2.03, 8.21], "Si106": [9.65, 5.39, 6.76], "Si107": [1.88, 3.65, 6.84], "P108": [11.83, 2.64, 10.23]}}, {"charge": "−1", "unpaired_electrons": 0, "lowest_of_the_charges_tried_at_fermi_levels": "above 4.94 eV", "formation_energy_in_r2scan_ev": 10.79, "correction_included_in_hse06_ev": 0.32, "bonds_of_the_added_P": "Si at 2.08, Si at 2.12 Å", "unpaired_electrons_tried_in_either_method": [0], "starts": {"HSE06": 1, "r²SCAN": 8}, "largest_force_ev_per_angstrom": 0.04, "relaxed_positions_of_atoms_that_moved_over_0.15_angstrom": {"O5": [0.33, 2.97, 7.12], "O7": [6.41, 3.37, 5.82], "O10": [8.33, 3.9, 4.07], "O11": [1.29, 5.49, 11.44], "O12": [7.45, 1.62, 7.52], "O14": [11.68, 5.23, 3.07], "O20": [9.11, 11.23, 6.73], "O24": [9.57, 1.59, 11.72], "O26": [9.94, 4.25, 7.89], "O27": [2.12, 3.35, 5.33], "O28": [9.3, 2.31, 5.83], "O29": [2.88, 2.88, 7.83], "O30": [10.02, 1.66, 8.21], "O31": [2.68, 7.53, 7.89], "O33": [1.92, 5.16, 7.05], "O35": [11.12, 3.24, 1.36], "O36": [10.51, 6.23, 10.7], "O38": [6.17, 1.78, 2.86], "O45": [3.68, 0.65, 8.92], "O48": [3.9, 4.39, 3.64], "O52": [0.67, 6.33, 8.98], "O59": [7.67, 11.12, 0.88], "O61": [6.72, 0.81, 5.17], "O63": [10.88, 2.82, 3.84], "O64": [4.89, 1.53, 6.86], "O65": [3.71, 1.85, 4.06], "O69": [9.34, 9.29, 8.51], "O71": [2.91, 3.25, 10.97], "Si73": [0.34, 6.43, 10.55], "Si74": [0.04, 3.61, 2.76], "Si80": [8.97, 1.33, 7.07], "Si81": [6.36, 1.85, 6.34], "Si83": [10.37, 3.02, 11.53], "Si86": [10.94, 3.01, 8.33], "Si103": [4.16, 2.01, 8.21], "Si107": [1.79, 3.56, 6.87], "P108": [11.97, 2.99, 10.14]}}], "notes_on_the_results": {"warnings": ["HSE06 often shares a hole between two O in silica, as at five of our six sites of Al there, where spin resonance finds it on one."]}}